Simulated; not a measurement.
{"series": "recombinative desorption, as the reaction changes (crystal: Ge; face: (001)-2×1; cover of the other sites: H; site: two neighbouring top atoms that aren't dimerised, of which only the first reacts)", "what_changes": "the reaction", "about": "These values are gathered from the members' own records, and the series may have further members that aren't given here. A pair of members is compared in the methods that have both. The methods disagree on it if two put it in opposite orders, each by more than any stated margin, and it's otherwise too close to tell if one is within that margin. Signs are counted likewise. A percentage is null where the mean size is within the margin. Agreement between methods doesn't show that they're right.", "quantities": [{"quantity": "the barrier from the lowest earlier minimum on the surface to the saddle, in eV", "methods_and_checks": ["Plane-wave PAW DFT on slabs in the DFT code, with no zero-point terms. A learned potential proposed the structures, r²SCAN+rVV10 converged them, and any other method is a single point on those. This sort of step missed our check against measurements. Against 6 measured barriers to the desorption of H₂ from Si, Ge and diamond, and of HCl and HBr from Ge, with zero-point terms added and the lowest of our mechanisms for each, r²SCAN+rVV10 was off by 0.33 eV on average (15% of their mean size), and too high in 4. On the same structures the error was 0.34 eV (15%) in HSE06-D3(BJ), 0.43 eV (19%) in rev-vdW-DF2, 0.49 eV (21%) in RPBE. Of 8 differences over 0.3 eV between those cases, r²SCAN+rVV10 had the right sign in 8, and was off by 0.63 eV (39%) on average. Most of the references rest on desorption peaks with an assumed prefactor, and are uncertain by about 15%. The largest misses, on diamond, are each for one mechanism. RPBE has no dispersion term, so can put a state that dispersion binds, as it does a large adsorbed molecule, far too high. The methods' agreement is therefore also counted without it. A value “on a cluster” is a hybrid's on the slab, corrected to the named method on a cluster that is cut from it, and so isn't independent of that hybrid's."], "members": [{"member": "Cl* + H* → HCl(g), with both atoms from the first of two neighbouring top atoms that aren't dimerised (GeH–Cl and GeH–H)", "r²SCAN+rVV10": 1.91, "CCSD(T) on a cluster": 2.18, "HSE06-D3(BJ)": 2.0, "rev-vdW-DF2": 1.66, "RPBE": 1.62, "ωB97M-V": 2.22}, {"member": "H* + H* → H₂(g), with both atoms from the first of two neighbouring top atoms that aren't dimerised (GeH–H and GeH–H)", "note": "Its own record lists a doubt.", "r²SCAN+rVV10": 1.66, "CCSD(T) on a cluster": 1.83, "HSE06-D3(BJ)": 1.73, "rev-vdW-DF2": 1.5, "RPBE": 1.56, "ωB97M-V": 1.83}], "agreement": {"margin": 0.03, "all methods but CCSD(T) on a cluster and RPBE": {"on_each_member's_sign": {"agree": 2, "disagree": 0}, "on_each_pair's_order": {"agree": 1, "disagree": 0}}, "all methods": {"on_each_member's_sign": {"agree": 2, "disagree": 0}, "on_each_pair's_order": {"agree": 1, "disagree": 0}}, "HSE06-D3(BJ) against r²SCAN+rVV10": {"on_each_member's_sign": {"agree": 2, "disagree": 0}, "on_each_pair's_order": {"agree": 1, "disagree": 0}, "mean_difference": 0.08, "mean_absolute_difference_as_percent_of_the_mean_size": 4.5, "mean_absolute_difference_in_changes_between_members_as_percent_of_their_mean_size": 8.0}, "rev-vdW-DF2 against r²SCAN+rVV10": {"on_each_member's_sign": {"agree": 2, "disagree": 0}, "on_each_pair's_order": {"agree": 1, "disagree": 0}, "mean_difference": -0.205, "mean_absolute_difference_as_percent_of_the_mean_size": 11.5, "mean_absolute_difference_in_changes_between_members_as_percent_of_their_mean_size": 36.0}, "ωB97M-V against r²SCAN+rVV10": {"on_each_member's_sign": {"agree": 2, "disagree": 0}, "on_each_pair's_order": {"agree": 1, "disagree": 0}, "mean_difference": 0.24, "mean_absolute_difference_as_percent_of_the_mean_size": 13.4, "mean_absolute_difference_in_changes_between_members_as_percent_of_their_mean_size": 56.0}, "CCSD(T) on a cluster against r²SCAN+rVV10": {"on_each_member's_sign": {"agree": 2, "disagree": 0}, "on_each_pair's_order": {"agree": 1, "disagree": 0}, "mean_difference": 0.22, "mean_absolute_difference_as_percent_of_the_mean_size": 12.3, "mean_absolute_difference_in_changes_between_members_as_percent_of_their_mean_size": 40.0}, "RPBE against r²SCAN+rVV10": {"on_each_member's_sign": {"agree": 2, "disagree": 0}, "on_each_pair's_order": {"agree": 1, "disagree": 0}, "mean_difference": -0.195, "mean_absolute_difference_as_percent_of_the_mean_size": 10.9, "mean_absolute_difference_in_changes_between_members_as_percent_of_their_mean_size": 76.0}}}, {"quantity": "the largest rise on the whole way from the reactants to the products, any desorption included, in eV", "methods_and_checks": ["Plane-wave PAW DFT on slabs in the DFT code, with no zero-point terms. A learned potential proposed the structures, r²SCAN+rVV10 converged them, and any other method is a single point on those. This sort of step missed our check against measurements. Against 6 measured barriers to the desorption of H₂ from Si, Ge and diamond, and of HCl and HBr from Ge, with zero-point terms added and the lowest of our mechanisms for each, r²SCAN+rVV10 was off by 0.33 eV on average (15% of their mean size), and too high in 4. On the same structures the error was 0.34 eV (15%) in HSE06-D3(BJ), 0.43 eV (19%) in rev-vdW-DF2, 0.49 eV (21%) in RPBE. Of 8 differences over 0.3 eV between those cases, r²SCAN+rVV10 had the right sign in 8, and was off by 0.63 eV (39%) on average. Most of the references rest on desorption peaks with an assumed prefactor, and are uncertain by about 15%. The largest misses, on diamond, are each for one mechanism. RPBE has no dispersion term, so can put a state that dispersion binds, as it does a large adsorbed molecule, far too high. The methods' agreement is therefore also counted without it. A value “on a cluster” is a hybrid's on the slab, corrected to the named method on a cluster that is cut from it, and so isn't independent of that hybrid's."], "members": [{"member": "Cl* + H* → HCl(g), with both atoms from the first of two neighbouring top atoms that aren't dimerised (GeH–Cl and GeH–H)", "r²SCAN+rVV10": 1.91, "CCSD(T) on a cluster": 2.18, "HSE06-D3(BJ)": 2.0, "rev-vdW-DF2": 1.66, "RPBE": 1.62, "ωB97M-V": 2.22}, {"member": "H* + H* → H₂(g), with both atoms from the first of two neighbouring top atoms that aren't dimerised (GeH–H and GeH–H)", "note": "Its own record lists a doubt.", "r²SCAN+rVV10": 1.66, "CCSD(T) on a cluster": 1.83, "HSE06-D3(BJ)": 1.73, "rev-vdW-DF2": 1.5, "RPBE": 1.56, "ωB97M-V": 1.83}], "agreement": {"margin": 0.03, "all methods but CCSD(T) on a cluster and RPBE": {"on_each_member's_sign": {"agree": 2, "disagree": 0}, "on_each_pair's_order": {"agree": 1, "disagree": 0}}, "all methods": {"on_each_member's_sign": {"agree": 2, "disagree": 0}, "on_each_pair's_order": {"agree": 1, "disagree": 0}}, "HSE06-D3(BJ) against r²SCAN+rVV10": {"on_each_member's_sign": {"agree": 2, "disagree": 0}, "on_each_pair's_order": {"agree": 1, "disagree": 0}, "mean_difference": 0.08, "mean_absolute_difference_as_percent_of_the_mean_size": 4.5, "mean_absolute_difference_in_changes_between_members_as_percent_of_their_mean_size": 8.0}, "rev-vdW-DF2 against r²SCAN+rVV10": {"on_each_member's_sign": {"agree": 2, "disagree": 0}, "on_each_pair's_order": {"agree": 1, "disagree": 0}, "mean_difference": -0.205, "mean_absolute_difference_as_percent_of_the_mean_size": 11.5, "mean_absolute_difference_in_changes_between_members_as_percent_of_their_mean_size": 36.0}, "ωB97M-V against r²SCAN+rVV10": {"on_each_member's_sign": {"agree": 2, "disagree": 0}, "on_each_pair's_order": {"agree": 1, "disagree": 0}, "mean_difference": 0.24, "mean_absolute_difference_as_percent_of_the_mean_size": 13.4, "mean_absolute_difference_in_changes_between_members_as_percent_of_their_mean_size": 56.0}, "CCSD(T) on a cluster against r²SCAN+rVV10": {"on_each_member's_sign": {"agree": 2, "disagree": 0}, "on_each_pair's_order": {"agree": 1, "disagree": 0}, "mean_difference": 0.22, "mean_absolute_difference_as_percent_of_the_mean_size": 12.3, "mean_absolute_difference_in_changes_between_members_as_percent_of_their_mean_size": 40.0}, "RPBE against r²SCAN+rVV10": {"on_each_member's_sign": {"agree": 2, "disagree": 0}, "on_each_pair's_order": {"agree": 1, "disagree": 0}, "mean_difference": -0.195, "mean_absolute_difference_as_percent_of_the_mean_size": 10.9, "mean_absolute_difference_in_changes_between_members_as_percent_of_their_mean_size": 76.0}}}, {"quantity": "the reaction energy, in eV", "methods_and_checks": ["Plane-wave PAW DFT on slabs in the DFT code, with no zero-point terms. A learned potential proposed the structures, r²SCAN+rVV10 converged them, and any other method is a single point on those. This sort of step missed our check against measurements. Against 6 measured barriers to the desorption of H₂ from Si, Ge and diamond, and of HCl and HBr from Ge, with zero-point terms added and the lowest of our mechanisms for each, r²SCAN+rVV10 was off by 0.33 eV on average (15% of their mean size), and too high in 4. On the same structures the error was 0.34 eV (15%) in HSE06-D3(BJ), 0.43 eV (19%) in rev-vdW-DF2, 0.49 eV (21%) in RPBE. Of 8 differences over 0.3 eV between those cases, r²SCAN+rVV10 had the right sign in 8, and was off by 0.63 eV (39%) on average. Most of the references rest on desorption peaks with an assumed prefactor, and are uncertain by about 15%. The largest misses, on diamond, are each for one mechanism. RPBE has no dispersion term, so can put a state that dispersion binds, as it does a large adsorbed molecule, far too high. The methods' agreement is therefore also counted without it. A value “on a cluster” is a hybrid's on the slab, corrected to the named method on a cluster that is cut from it, and so isn't independent of that hybrid's."], "members": [{"member": "Cl* + H* → HCl(g), with both atoms from the first of two neighbouring top atoms that aren't dimerised (GeH–Cl and GeH–H)", "r²SCAN+rVV10": 1.5, "CCSD(T) on a cluster": 1.62, "HSE06-D3(BJ)": 1.51, "rev-vdW-DF2": 1.18, "RPBE": 0.85, "ωB97M-V": 1.63}, {"member": "H* + H* → H₂(g), with both atoms from the first of two neighbouring top atoms that aren't dimerised (GeH–H and GeH–H)", "note": "Its own record lists a doubt.", "r²SCAN+rVV10": 0.91, "CCSD(T) on a cluster": 1.14, "HSE06-D3(BJ)": 0.95, "rev-vdW-DF2": 0.57, "RPBE": 0.43, "ωB97M-V": 1.11}], "agreement": {"margin": 0.03, "all methods but CCSD(T) on a cluster and RPBE": {"on_each_member's_sign": {"agree": 2, "disagree": 0}, "on_each_pair's_order": {"agree": 1, "disagree": 0}}, "all methods": {"on_each_member's_sign": {"agree": 2, "disagree": 0}, "on_each_pair's_order": {"agree": 1, "disagree": 0}}, "HSE06-D3(BJ) against r²SCAN+rVV10": {"on_each_member's_sign": {"agree": 2, "disagree": 0}, "on_each_pair's_order": {"agree": 1, "disagree": 0}, "mean_difference": 0.025, "mean_absolute_difference_as_percent_of_the_mean_size": 2.1, "mean_absolute_difference_in_changes_between_members_as_percent_of_their_mean_size": 5.1}, "rev-vdW-DF2 against r²SCAN+rVV10": {"on_each_member's_sign": {"agree": 2, "disagree": 0}, "on_each_pair's_order": {"agree": 1, "disagree": 0}, "mean_difference": -0.33, "mean_absolute_difference_as_percent_of_the_mean_size": 27.4, "mean_absolute_difference_in_changes_between_members_as_percent_of_their_mean_size": 3.4}, "ωB97M-V against r²SCAN+rVV10": {"on_each_member's_sign": {"agree": 2, "disagree": 0}, "on_each_pair's_order": {"agree": 1, "disagree": 0}, "mean_difference": 0.165, "mean_absolute_difference_as_percent_of_the_mean_size": 13.7, "mean_absolute_difference_in_changes_between_members_as_percent_of_their_mean_size": 11.9}, "CCSD(T) on a cluster against r²SCAN+rVV10": {"on_each_member's_sign": {"agree": 2, "disagree": 0}, "on_each_pair's_order": {"agree": 1, "disagree": 0}, "mean_difference": 0.175, "mean_absolute_difference_as_percent_of_the_mean_size": 14.5, "mean_absolute_difference_in_changes_between_members_as_percent_of_their_mean_size": 18.6}, "RPBE against r²SCAN+rVV10": {"on_each_member's_sign": {"agree": 2, "disagree": 0}, "on_each_pair's_order": {"agree": 1, "disagree": 0}, "mean_difference": -0.565, "mean_absolute_difference_as_percent_of_the_mean_size": 46.9, "mean_absolute_difference_in_changes_between_members_as_percent_of_their_mean_size": 28.8}}}]}